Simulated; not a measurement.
{"formula": "Sc6Mg3O", "space_group": "R-3m", "property": "surface energy and work function", "of": {"face": "(0 0 0 1)", "terminations": ["3 Sc, with Sc3Mg3 at 0.11 Å beneath it as cut", "O, with 3 Sc at 1.24 Å beneath it as cut"]}, "method": {"name": "r²SCAN on a slab", "program": "dft", "known_error": "In our r²SCAN tests on four faces of Fe and Ni, work functions were 0.25 to 1.0 eV too low, and Fe's mean surface energy matched measurement; other magnets' are untested."}, "notes": ["The slab was started in the crystal's magnetic order, and no other was tried at the face.", "The surface stress is rough: in our test on one face of a metal, it went from 0.8 to 1.9 N/m with the mesh and the thickness.", "The cut breaks 22.2 Sc–Mg (3.22 to 3.26 Å), 11.1 Sc–Sc (3.11 to 3.33 Å) and 3.7 Sc–O (2.24 Å) bonds per nm², for the two new faces together.", "The slab's two sides differ, so its energy and stress are their means, and any pair of numbers is in the order of the terminations.", "The slab is bare and stoichiometric. A learned potential (PET-OMat) chose its cut and starting positions, from which r²SCAN relaxed it, with its middle held. A reconstruction may have been missed, and no other thickness was tried."], "caution": "The crystal's structure or ground state is in some doubt; see the notes after the results.", "structure": {"cell": {"a": 9.685, "c": 15.794}, "sites": [["Sc", "18h", 0.1084, 0.8916, 0.4186], ["Sc", "18h", 0.1111, 0.8889, 0.0788], ["Mg", "18h", 0.1089, 0.8911, 0.7523], ["O", "3a", 0, 0, 0], ["O", "3b", 0, 0, 0.5]], "relaxed_in": "r²SCAN", "starting_structure": "a calculated one from the Alexandria database", "slab": {"atoms": 40, "thickness_A": 10.5, "surface_cell": {"a": 9.69, "b": 9.69, "gamma": 120.0}}}, "values": {"mean_surface_energy_J_per_m2": 1.09, "work_function_eV": [3.69, 3.74], "mean_tensile_surface_stress_averaged_over_directions_N_per_m": 0.0, "outer_atoms_move_out_from_slab_middle_A": [{"Sc": -0.03}, {"O": -0.47}]}, "ground_state": {"method": "r²SCAN", "program": "dft", "energy_above_hull_meV_per_atom": 82, "magnetic_order": "ferromagnetic", "kind_of_order_is_decided_in_this_method": false}, "notes_on_the_results": {"notes": ["Another cut of this face gives 1.08 J/m².", "The remaining notes are on the crystal's structure and ground state.", "The magnetic order is undecided, since the lowest states are too close to rank with confidence. DFT often gives a metal weak moments that the real one lacks, so this one's may not be real."]}, "run_times": {"this_property": ["The learned potential PET-OMat, first guess at the structure, which DFT may not use (20 atoms): 11 s on 4 vCPUs (AMD EPYC).", "The learned potential PET-OMat, screening and relaxations of candidate slabs, 4 runs: from 59 s (at most 96 atoms, 1 face) to 4.6 min (at most 96 atoms, 11 faces) on 16 vCPUs (AMD EPYC), summing to 9.4 min.", "r²SCAN relaxation in a fixed cell, 4 runs (spin-polarised, cell with vacuum): from 2.1 min (40 atoms, 16 k-points, 5 steps) to 8.5 min (80 atoms, 12 k-points, 7 steps) on 16 vCPUs (AMD EPYC), summing to 22 min.", "r²SCAN relaxation in a fixed cell (40 atoms, 20 k-points, spin-polarised, cell with vacuum, 5 steps): 9 s on one H100 GPU.", "r²SCAN single point, 3 runs (spin-polarised): from 7 s (20 atoms, 576 k-points) to 23 s (80 atoms, 32 k-points, cell with vacuum) on one H100 GPU, summing to 41 s.", "r²SCAN single point, 7 runs (spin-polarised): from 2.0 min (20 atoms, 468 k-points) to 7.2 min (80 atoms, 24 k-points, cell with vacuum) on 16 vCPUs, summing to 31 min.", "Together these used 17 vCPU-hours and 50 s of an H100.", "These runs were for 5 cuts of its faces together."]}}